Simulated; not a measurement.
{"material": "amorphous SiO₂/largely crystalline HfO₂ with an oxide layer of 75% P and 25% Nb", "family": "dipole layers between amorphous silica and largely crystalline hafnia", "design": {"dopant": "Nb", "codopant": "P", "share": 75}, "added_cations_1e14_per_cm2": {"Nb": 1.81, "P": 5.44}, "method": "Learned potentials made this structure. NEP89 quenched the two films, and PET-MAD relaxed them, and then, with every mass set to 25 u, melted the middle of the stack at 5000 K, held it at 3200 K for 4.5 ps, cooled it to 1400 K in 9 ps and then to 100 K, and relaxed it. r²SCAN at 500 eV (PAW, Γ point, dipole correction) then relaxed it for up to 12 steps, towards 0.12 eV/Å. Atoms tagged 0 stayed where the potentials put them, and those tagged 2 moved as one body. The undoped stacks' and crystalline oxides' values were calculated beforehand in the DFT code, with the same PAW files. A threshold shift is the vacuum step of a blank, which is the same stack with a layer of HfO₂, less this stack's. Each film's order is measured by the strongest Bragg peak of its outermost 12 cations, which is 1 in a perfect crystal. With only that many atoms, even a glass has a sizeable peak by chance. They are mostly atoms that are held during the melt, so either film can be less ordered nearer the layer. A cell counts only if a chain of bonds to oxygen joins the silica to the hafnia. By our own rule, a bond is within 1.25 times the sum of two covalent radii, or 3.1 Å for Ag, Cd, Hg, Tl, Pb, Bi and Po. This test wasn't applied to the blank's cells, or to those of the check against measurements. In trials with P alone, no chain of bonds joined the silica to the hafnia in 3 of 16 cells. The shift of such a cell is that of two separate faces with the oxide between them, and not of a bonded gate stack.", "check_against_measurements": "This method missed its check: for six elements, differences between mean shifts were 0.32 V off, where 0.25 was allowed and predicting no change gives 0.44. That supports a large change's direction, and not its size. The other quantities are unchecked. No measured shift was compared for Nb. No measured shift was compared for P.", "limits": "There is no silicon channel, gate metal or fixed charge, and the layer was put at the interface by hand. The potentials have no explicit long-range electrostatics. PET-MAD's energies favour large dipoles more than r²SCAN's do, so it probably exaggerates differences between layers. The slab's free faces can set its gap. The melt's height is fixed by an assumed volume for each oxide, which the added thickness mostly repeats.", "zero_of_the_shifts": "The blank only adds HfO₂ to HfO₂, which should shift nothing, yet its vacuum step lies 0.26 ± 0.05 V from that of the stack with no layer, for an unknown cause. So the zero of these shifts is unsure by about that much, and those from the blank were mostly more negative than the measured ones.", "threshold_shift_of_all_cells_V": {"mean": -0.595, "standard_error": 0.086, "cells": 114, "mean_from_the_stack_with_no_layer": -0.318}, "r2SCAN": {"vacuum_step_hafnia_less_silica_eV": -1.159, "slab_gap_eV": 3.426, "highest_filled_state_shares": {"Si": 0.0, "O": 0.95, "Hf": 0.03, "P": 0.02, "Nb": 0.0}, "lowest_empty_state_shares": {"Si": 0.01, "O": 0.33, "Hf": 0.01, "P": 0.02, "Nb": 0.63}, "threshold_shift_V": 0.538, "largest_force_left_eV_per_angstrom": 0.109, "dopants": {"Nb": {"effective_coordination_number": 4.35, "oxygen_bond_angstrom": 1.896, "share_of_its_oxygens_on_Si": 0.11, "share_of_its_oxygens_on_Hf": 0.22}, "P": {"effective_coordination_number": 3.94, "oxygen_bond_angstrom": 1.536, "share_of_its_oxygens_on_Si": 0.17, "share_of_its_oxygens_on_Hf": 0.52}}, "strongest_Bragg_peak_of_the_outermost": {"Hf": 1.0, "Si": 0.55}, "fewest_bonds_to_cut_to_part_the_films": 6, "Si_O_Si_bridges": 45, "oxygens_on_one_Si": 6, "O_O_bonds": 0}, "structure_from_the_learned_potentials": {"cell_angstrom": [10.5, 10.5, 30.0], "elements": "Si O O Si Si O O O O Si O O O Si O Si O Si O O O O Si O Si Si Si Si O O Si O O O Si Si Si Si O O O O Si O O O Si O O O O O O O O Si O O O O O O O O O Si O Si O Si O Si O O O Hf O O Hf O Hf Hf Hf O O Hf Hf O Hf O O O Hf O Hf O O O O O Hf Hf O O Hf O Hf O O O O O O Hf Hf O O Hf O O O O O Hf O Hf O O O Hf O Hf O O O Hf Hf O O Hf O O O O O O P Nb O O O O P O O P O O O P O O O O P O O O O O P Nb", "tags": "0111101011101010110111000111001100110100100001010011111111011110001000012122112121212112222112111121222122111121111221221211222222122112121121211111111111111111111111111111", "positions_angstrom": [[6.169, 8.598, 8.392], [9.89, 8.772, 12.845], [10.248, 3.267, 9.208], [8.764, 1.895, 11.737], [7.148, 5.499, 10.686], [3.147, 6.063, 6.633], [0.134, 5.46, 10.55], [7.966, 6.501, 5.89], [5.431, 8.26, 9.824], [9.232, 9.986, 13.749], [7.027, 5.11, 12.269], [3.481, 0.656, 8.053], [4.531, 6.706, 11.805], [1.668, 5.991, 7.324], [7.291, 2.457, 12.247], [1.436, 3.488, 6.024], [3.672, 0.115, 16.095], [2.686, 10.412, 12.032], [7.749, 8.847, 8.584], [7.853, 3.858, 14.474], [5.054, 1.35, 10.052], [1.198, 10.068, 11.534], [9.06, 3.06, 6.37], [9.16, 4.525, 7.014], [2.323, 1.757, 8.241], [9.729, 4.147, 10.409], [4.355, 5.285, 10.994], [1.524, 6.253, 10.342], [2.502, 4.258, 5.011], [5.231, 5.897, 5.233], [8.697, 7.78, 9.367], [8.185, 4.468, 10.031], [0.892, 1.212, 8.762], [1.892, 6.64, 8.803], [4.93, 8.24, 11.378], [6.884, 3.761, 13.172], [6.396, 6.218, 6.377], [0.286, 8.719, 11.494], [6.425, 4.864, 7.314], [9.197, 1.808, 7.403], [7.741, 9.573, 14.176], [5.918, 7.503, 7.233], [6.14, 3.351, 6.737], [2.119, 2.193, 6.688], [5.834, 2.175, 7.807], [2.95, 2.789, 9.352], [3.899, 4.96, 5.661], [6.006, 8.747, 12.476], [10.445, 3.09, 5.43], [4.702, 3.563, 5.988], [3.623, 2.065, 14.633], [3.031, 1.433, 11.632], [1.366, 7.502, 11.359], [8.232, 1.516, 15.345], [5.667, 5.366, 10.014], [3.892, 2.353, 10.623], [4.429, 3.677, 11.406], [8.918, 1.272, 10.177], [7.493, 2.953, 5.855], [2.778, 5.317, 10.68], [7.802, 6.967, 10.468], [9.859, 8.588, 10.155], [9.445, 3.55, 16.271], [9.209, 6.753, 8.221], [0.376, 6.528, 6.403], [5.028, 0.92, 8.472], [9.26, 0.772, 12.765], [9.854, 1.72, 8.886], [5.696, 10.062, 7.972], [9.309, 6.097, 6.773], [1.32, 4.409, 7.384], [6.171, 9.276, 14.006], [7.357, 10.032, 23.171], [5.67, 8.627, 21.268], [2.103, 2.297, 24.937], [5.608, 3.668, 23.461], [1.358, 4.824, 17.458], [6.981, 5.693, 16.836], [3.859, 6.252, 24.564], [2.194, 8.662, 21.321], [2.107, 3.667, 23.464], [3.886, 9.502, 20.607], [9.106, 8.918, 23.464], [2.936, 0.68, 20.707], [5.61, 5.107, 24.988], [7.133, 2.085, 20.888], [0.572, 7.394, 20.867], [7.356, 7.506, 22.98], [0.359, 6.254, 24.564], [0.354, 7.506, 22.98], [9.107, 7.548, 24.937], [1.704, 5.977, 20.211], [2.156, 0.555, 18.267], [5.609, 10.357, 24.987], [4.316, 8.684, 16.705], [3.469, 5.847, 14.558], [9.231, 6.29, 20.951], [9.014, 3.445, 21.375], [2.104, 7.547, 24.939], [0.183, 8.422, 19.293], [2.106, 8.918, 23.465], [7.359, 6.253, 24.563], [3.852, 7.506, 22.981], [5.59, 8.351, 15.162], [0.357, 1.004, 24.562], [0.357, 10.031, 23.174], [0.171, 2.229, 20.823], [9.232, 6.128, 15.621], [4.278, 4.258, 19.332], [3.307, 6.865, 16.859], [0.353, 2.255, 22.978], [5.519, 0.987, 20.444], [0.118, 3.656, 19.44], [8.834, 4.774, 19.763], [7.402, 7.504, 20.876], [9.107, 10.356, 24.987], [3.85, 2.255, 22.978], [5.995, 4.474, 18.182], [0.359, 4.782, 23.174], [2.108, 10.356, 24.988], [2.817, 2.349, 18.748], [5.604, 2.298, 24.933], [4.474, 4.136, 16.604], [2.176, 4.367, 19.235], [2.11, 5.105, 24.989], [3.858, 1.004, 24.562], [9.104, 2.298, 24.933], [3.857, 4.782, 23.174], [5.605, 7.548, 24.936], [9.107, 3.669, 23.462], [7.584, 8.808, 19.171], [7.358, 1.005, 24.56], [3.856, 10.031, 23.174], [0.604, 0.673, 19.543], [7.322, 3.361, 19.298], [5.606, 8.919, 23.463], [3.985, 2.41, 20.692], [7.353, 2.258, 22.977], [1.211, 6.535, 15.353], [9.453, 9.898, 19.464], [9.108, 5.107, 24.987], [8.88, 1.024, 20.622], [7.358, 4.784, 23.172], [2.086, 3.303, 21.182], [9.008, 8.802, 21.307], [10.224, 10.159, 15.054], [3.828, 0.571, 14.644], [0.423, 4.774, 15.937], [2.99, 8.307, 14.991], [8.002, 7.907, 16.931], [9.719, 3.23, 11.763], [1.201, 9.52, 17.037], [8.072, 2.913, 15.759], [9.175, 5.886, 18.047], [0.806, 1.323, 16.765], [2.694, 6.902, 15.431], [5.659, 7.636, 18.018], [6.959, 3.164, 16.785], [5.639, 3.391, 21.433], [0.097, 10.464, 16.536], [6.266, 9.83, 17.227], [5.232, 0.202, 14.087], [3.572, 9.533, 18.613], [9.355, 10.327, 17.452], [8.351, 6.341, 16.825], [1.741, 3.925, 14.965], [3.689, 9.286, 11.483], [2.757, 10.479, 13.69], [6.973, 5.863, 19.71], [5.393, 3.836, 13.857], [6.842, 8.583, 17.81], [3.856, 3.988, 14.955]]}, "structure_after_r2SCAN": {"cell_angstrom": [10.5, 10.5, 30.0], "elements": "Si O O Si Si O O O O Si O O O Si O Si O Si O O O O Si O Si Si Si Si O O Si O O O Si Si Si Si O O O O Si O O O Si O O O O O O O O Si O O O O O O O O O Si O Si O Si O Si O O O Hf O O Hf O Hf Hf Hf O O Hf Hf O Hf O O O Hf O Hf O O O O O Hf Hf O O Hf O Hf O O O O O O Hf Hf O O Hf O O O O O Hf O Hf O O O Hf O Hf O O O Hf Hf O O Hf O O O O O O P Nb O O O O P O O P O O O P O O O O P O O O O O P Nb", "tags": "0111101011101010110111000111001100110100100001010011111111011110001000012122112121212112222112111121222122111121111221221211222222122112121121211111111111111111111111111111", "positions_angstrom": [[6.169, 8.598, 8.392], [9.962, 8.704, 12.763], [10.264, 3.258, 9.191], [8.819, 1.784, 11.652], [7.197, 5.459, 10.687], [3.147, 6.063, 6.633], [0.179, 5.414, 10.581], [7.966, 6.501, 5.89], [5.41, 8.169, 9.757], [9.339, 9.931, 13.701], [7.111, 4.984, 12.256], [3.481, 0.656, 8.053], [4.562, 6.663, 11.79], [1.668, 5.991, 7.324], [7.312, 2.296, 12.046], [1.436, 3.488, 6.024], [3.927, -0.358, 16.05], [2.764, 10.339, 12.029], [7.749, 8.847, 8.584], [8.058, 3.456, 14.265], [5.058, 1.332, 10.051], [1.287, 10.025, 11.488], [9.06, 3.06, 6.37], [9.16, 4.525, 7.014], [2.323, 1.757, 8.241], [9.759, 4.119, 10.407], [4.384, 5.246, 10.983], [1.559, 6.215, 10.333], [2.502, 4.258, 5.011], [5.231, 5.897, 5.233], [8.705, 7.778, 9.366], [8.232, 4.454, 9.996], [0.892, 1.212, 8.762], [1.892, 6.64, 8.803], [4.98, 8.172, 11.316], [7.0, 3.559, 13.04], [6.396, 6.218, 6.377], [0.353, 8.686, 11.437], [6.425, 4.864, 7.314], [9.197, 1.808, 7.403], [7.902, 9.33, 14.085], [5.918, 7.503, 7.233], [6.14, 3.351, 6.737], [2.119, 2.193, 6.688], [5.834, 2.175, 7.807], [2.943, 2.756, 9.388], [3.899, 4.96, 5.661], [6.179, 8.636, 12.284], [10.445, 3.09, 5.43], [4.702, 3.563, 5.988], [3.869, 1.715, 14.786], [3.099, 1.385, 11.707], [1.432, 7.471, 11.328], [8.472, 1.072, 15.028], [5.714, 5.312, 10.028], [3.897, 2.314, 10.648], [4.432, 3.646, 11.415], [8.928, 1.19, 10.106], [7.493, 2.953, 5.855], [2.822, 5.282, 10.631], [7.831, 6.94, 10.474], [9.912, 8.566, 10.102], [9.668, 3.052, 16.028], [9.209, 6.753, 8.221], [0.376, 6.528, 6.403], [5.028, 0.92, 8.472], [9.359, 0.664, 12.642], [9.854, 1.72, 8.886], [5.696, 10.062, 7.972], [9.309, 6.097, 6.773], [1.32, 4.409, 7.384], [6.367, 9.003, 13.849], [7.778, 9.36, 22.824], [6.101, 7.983, 20.936], [2.524, 1.625, 24.59], [6.028, 2.996, 23.114], [1.689, 4.304, 17.152], [7.293, 5.159, 16.519], [4.28, 5.58, 24.217], [2.607, 8.039, 20.988], [2.528, 2.995, 23.117], [4.314, 8.888, 20.332], [9.527, 8.246, 23.117], [3.338, 0.066, 20.298], [6.03, 4.434, 24.641], [7.536, 1.457, 20.529], [0.99, 6.775, 20.514], [7.776, 6.834, 22.633], [0.78, 5.581, 24.217], [0.775, 6.833, 22.633], [9.528, 6.876, 24.59], [2.119, 5.354, 19.885], [2.585, -0.026, 18.044], [6.029, 9.685, 24.64], [4.629, 8.166, 16.48], [3.629, 5.5, 14.328], [9.653, 5.657, 20.538], [9.418, 2.841, 21.015], [2.525, 6.875, 24.592], [0.585, 7.812, 18.949], [2.527, 8.245, 23.118], [7.779, 5.581, 24.216], [4.272, 6.833, 22.634], [5.822, 7.929, 14.886], [0.778, 0.332, 24.215], [0.778, 9.359, 22.827], [0.573, 1.625, 20.5], [9.464, 5.618, 15.206], [4.675, 3.668, 19.095], [3.513, 6.438, 16.656], [0.774, 1.583, 22.631], [5.917, 0.352, 20.134], [0.535, 3.037, 19.088], [9.27, 4.131, 19.366], [7.826, 6.869, 20.538], [9.528, 9.684, 24.64], [4.271, 1.583, 22.631], [6.35, 3.954, 17.943], [0.779, 4.11, 22.827], [2.528, 9.684, 24.641], [3.25, 1.783, 18.429], [6.025, 1.626, 24.586], [4.68, 3.894, 16.445], [2.573, 3.77, 18.868], [2.53, 4.433, 24.642], [4.278, 0.332, 24.215], [9.525, 1.626, 24.586], [4.278, 4.109, 22.827], [6.025, 6.876, 24.588], [9.528, 2.997, 23.115], [7.993, 8.196, 18.855], [7.778, 0.332, 24.213], [4.277, 9.359, 22.827], [1.002, 0.052, 19.304], [7.736, 2.763, 18.955], [6.027, 8.247, 23.116], [4.386, 1.813, 20.362], [7.773, 1.585, 22.63], [1.401, 6.156, 15.204], [9.864, 9.294, 19.175], [9.529, 4.435, 24.64], [9.278, 0.399, 20.342], [7.779, 4.112, 22.825], [2.483, 2.675, 20.856], [9.432, 8.15, 20.976], [10.505, 9.97, 14.867], [4.017, 0.229, 14.638], [0.638, 4.348, 15.692], [3.202, 7.93, 14.811], [8.332, 7.382, 16.591], [9.741, 3.143, 11.718], [1.473, 9.096, 16.777], [8.303, 2.46, 15.488], [9.555, 5.322, 17.618], [1.175, 0.936, 16.644], [2.877, 6.53, 15.24], [6.02, 7.075, 17.717], [7.156, 2.63, 16.489], [6.067, 2.762, 21.087], [0.42, 10.128, 16.352], [6.62, 9.307, 17.007], [5.393, -0.111, 14.026], [3.939, 8.891, 18.362], [9.663, 9.944, 17.24], [8.649, 5.815, 16.458], [1.909, 3.554, 14.636], [3.788, 9.256, 11.44], [2.89, 10.262, 13.685], [7.375, 5.254, 19.349], [5.542, 3.513, 13.747], [7.198, 8.033, 17.52], [4.017, 3.662, 14.82]]}, "notes_on_the_results": {"note": "This is one small cell. Its step scatters from cell to cell by 0.6 to 1.2 V, depending on the layer, so only the mean of many is a prediction. A state's shares are as the DFT code divides it among the atoms, and another division would give other shares. In 30 of the 114 cells in the mean, cutting 3 bonds or fewer would part the two films. The other 84 have a mean shift of −0.62 ± 0.10 V."}, "run_times": ["melt and quench of 2 cells with the learned potential PET-MAD, 64 runs (172 atoms): 2,128 to 6,033 s each on 4 vCPUs (AMD EPYC, Intel Xeon).", "r²SCAN relaxation, 127 runs (172 atoms): 105 to 955 s each on 16 vCPUs (AMD EPYC, Intel Xeon).", "HSE06 single point, 3 runs (172 atoms): 422 to 523 s each on 16 vCPUs (AMD EPYC, Intel Xeon)."]}